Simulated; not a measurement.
{"formula": "Nd3NiGaS7", "space_group": "P6_3", "property": "surface energy and band edges", "of": {"face": "(1 0 -1 0)", "termination": "half a plane of Ni, with 2 S at 0.80 Å beneath it as cut"}, "method": {"name": "r²SCAN on a slab", "program": "our DFT code", "known_error": "Magnets with a gap are untested, and on ten faces of other crystals ionisation energies were on average 0.8 eV too low in r²SCAN and 0.4 eV off in HSE06, and up to 1.7 and 1.1 too low."}, "notes": ["The slab was started in the crystal's magnetic order, and no other was tried at the face.", "The band edges are the crystal's own, and leave out the face's states in the gap.", "The moments are sizes, for each element's outermost atoms, however deep those lie. Each is within a sphere whose radius is about 0.4 of its atom's shortest bond, so a change in that bond at the face changes the value by that alone.", "The cut leaves half of one plane on each side, and a face that ends in a whole plane can have very different values.", "The cut breaks 9.8 Nd–S (2.84 to 3.09 Å) and 9.8 Ni–S (2.45 to 2.53 Å) bonds per nm², for the two new faces together.", "The slab's atoms weren't shaken in DFT, so any distortion that orders the orbitals at the face may have been missed. In our tests with a U on six faces whose ions have a choice of orbitals, shaking lowered two surface energies, by 12 and 23%.", "The band edges leave out the 4f levels of Nd, which may really lie in the gap and set the ionisation energy or the affinity.", "The slab is bare and stoichiometric. A learned potential (PET-OMat) chose its cut and starting positions, from which r²SCAN relaxed it, with its middle held. A reconstruction may have been missed.", "The remaining notes are on the crystal's structure and ground state.", "Nd is calculated as trivalent, with its 4f electrons held in the core, so their moment and levels are left out. Its PAW file is pslibrary's, regenerated with an added f projector that was set by agreement with VASP.", "r²SCAN can choose the wrong magnetic order, or give one to a crystal that really has none."], "caution": "Some of these results are doubtful; see the notes after them.", "values": {"surface_energy_J_per_m2": 0.71, "ionisation_energy_eV": 5.8, "electron_affinity_eV": 4.17, "gap_at_face_eV": 1.11, "empty_surface_states_below_conduction_bottom_eV": 0.53, "tensile_surface_stress_averaged_over_directions_N_per_m": -0.3, "outer_atoms_move_out_from_slab_middle_A": {"Ni": -0.6}, "moment_within_spheres_of_topmost_atoms_μB": {"Ni": 1.26}, "their_moment_within_spheres_in_the_crystal_μB": {"Ni": 1.39}}, "structure": {"cell": {"a": 9.881, "c": 6.208}, "sites": [["Nd", "6c", 0.1554, 0.3757, 0], ["Ni", "2a", 0, 0, 0.3222], ["Ga", "2b", "1/3", "2/3", 0.4235], ["S", "2b", "1/3", "2/3", 0.7846], ["S", "6c", 0.0915, 0.5686, 0.2765], ["S", "6c", 0.0962, 0.2265, 0.5836]], "relaxed_in": "r²SCAN", "starting_structure": "a calculated one from the Materials Project", "slab": {"atoms": 72, "thickness_A": 25.7, "surface_cell": {"a": 6.21, "b": 9.88, "gamma": 90.0}}}, "ground_state": {"method": "r²SCAN", "program": "our DFT code", "energy_above_hull_meV_per_atom": 0, "magnetic_order_without_4f_moments": "antiferromagnetic"}, "notes_on_the_results": {"notes": ["Those differ slightly, which adds to the error of any difference between the runs, and can by itself fail a check.", "A calculation of the band edges in HSE06 failed.", "The surface stress isn't converged with thickness: a thinner slab gives -0.1 N/m.", "The remaining notes are on the crystal's structure and ground state.", "Without a U, the gap in r²SCAN of a compound with moments on an open d shell can be several times too narrow."]}, "run_times": {"this_property": ["The learned potential PET-OMat, first guess at the structure, which DFT may not use (24 atoms): 11 s on 4 vCPUs (AMD EPYC).", "The learned potential PET-OMat, screening and relaxations of candidate slabs, 5 runs: from 62 s (at most 96 atoms, 1 face) to 4.8 min (at most 96 atoms, 12 faces) on 16 vCPUs, summing to 11 min.", "Our DFT code, r²SCAN relaxation in a fixed cell, 5 runs (spin-polarised, cell with vacuum): from 67 s (48 atoms, 6 k-points, 7 steps) to 4.7 min (72 atoms, 12 k-points, 6 steps) on 16 vCPUs (AMD EPYC), summing to 13 min.", "Our DFT code, r²SCAN single point, 25 runs (spin-polarised): from 20 s (24 atoms, 36 k-points) to 25 min (96 atoms, 30 k-points, cell with vacuum) on 16 vCPUs (AMD EPYC), summing to 94 min.", "Our DFT code, r²SCAN single point (120 atoms, 25 k-points, spin-polarised, cell with vacuum): 20 min on 32 vCPUs (AMD EPYC).", "Our DFT code, r²SCAN single point with band energies, 4 runs (spin-polarised): from 23 s (24 atoms, 36 k-points, bands at 1 k-point) to 6.2 min (72 atoms, 12 k-points, bands at 17 k-points, cell with vacuum) on 16 vCPUs (AMD EPYC), summing to 17 min.", "Our DFT code, HSE06 single point with band energies (24 atoms, 36 k-points, bands at 2 k-points, spin-polarised): 9.3 min on 32 vCPUs (AMD EPYC).", "Our DFT code, HSE06 single point, unfinished, 2 runs (48 atoms, spin-polarised, cell with vacuum): 6.0 h (6 k-points) and 6.0 h (4 k-points) on 16 vCPUs (AMD EPYC).", "Our DFT code, HSE06 single point, unfinished (48 atoms, 9 k-points, spin-polarised, cell with vacuum): 5.0 h on 32 vCPUs (AMD EPYC).", "Our DFT code, r²SCAN single point, 2 runs (72 atoms, spin-polarised, cell with vacuum): 7.9 min (9 k-points) and 21 min (36 k-points) on 16 vCPUs (AMD EPYC).", "Our DFT code, r²SCAN relaxation in a fixed cell, 2 runs (spin-polarised, cell with vacuum, 6 steps): 5.9 min (48 atoms, 4 k-points) and 22 min (72 atoms, 9 k-points) on 16 vCPUs (AMD EPYC).", "Together these used 419 vCPU-hours.", "These runs were for 8 cuts of its faces together."]}}